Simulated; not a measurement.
{"formula": "VCoSn", "space_group": "F-43m", "property": "refractive index and optical absorption", "method": {"name": "r²SCAN by independent particles, moved to HSE06's gap, without excitons, local fields, phonons or spin–orbit coupling", "program": "dft", "known_error": "In our tests on 54 crystals with direct gaps over 1.2 eV, it missed the refractive index measured below the gap by 3% on average, while Abbe numbers were about a quarter too high, and absorption near the edge was often only half the measured."}, "notes": ["The onsets share the error of HSE06's gap. In our tests on eight compounds of Cr, Fe, Co or Ni without moments, HSE06's gap was always wider than the measured one, by 0.5 to 2.3 eV, about as much as it lay above plain r²SCAN's.", "The remaining notes are on the crystal's structure and ground state.", "r²SCAN puts the magnetic metals Cr, Fe and Co too low in energy beside many of their compounds, so one that has been made can seem unstable, most of all where that element is among its competing phases.", "In an intermetallic compound, boride, carbide or silicide of a transition metal, the gap in r²SCAN can be too wide as well as too narrow."], "caution": "Some of these results are doubtful; see the notes after them.", "structure": {"cell": {"a": 5.762}, "sites": [["V", "4a", 0, 0, 0], ["Co", "4c", 0.25, 0.25, 0.25], ["Sn", "4b", 0.5, 0.5, 0.5]], "relaxed_in": "r²SCAN", "starting_structure": "a calculated one from the Alexandria database"}, "values": {"refractive_index_at_long_wavelengths": 4.91, "electronic_permittivity": 24.1, "refractive_index_at_589_nm": 7.07, "abbe_number": null, "onset_of_direct_absorption_at_1_per_μm_eV": 1.81, "onset_above_band_gap_eV": 0.49, "onset_of_direct_absorption_at_10_per_μm_eV": 1.81, "direct_absorption_at_589_nm_per_μm": 120, "efficiency_of_an_ideal_solar_cell_0.5_μm_thick_by_direct_absorption_percent": 17.9}, "ground_state": {"method": "r²SCAN", "program": "dft", "energy_above_hull_meV_per_atom": 11, "magnetic_order": "none"}, "notes_on_the_results": {"notes": ["Every transition is moved up by 0.43 eV, which makes the least direct gap 1.81 eV, as in HSE06. The band gap in HSE06 is 1.32 eV, and without phonons nothing is absorbed between the two.", "The transition across r²SCAN's least direct gap, at L, is weak: its Kane energy 2|p|²/m is 0.66 eV, as a mean over polarisations. Several states lie at each end, and the Kane energy is summed over those at one end. The first transition at that point whose mean Kane energy is 1 eV or more lies 1.75 eV higher. But absorption is strong just above that gap, so the transition across the least direct gap doesn't describe the edge.", "Up to 9 eV, the mean ε₂, smoothed, has peaks of 83 at 2.1 eV, 21 at 3.2 eV, 21 at 3.7 eV and 7.7 at 6.8 eV.", "Light of 589 nm lies above the direct gap, so the index there is the real part of a complex one, which we haven't tested and which can change fast with the wavelength. The index doesn't rise from 656 nm to 486, where it is 9.48 and 1.96, so it has no Abbe number.", "Sunlight (AM1.5G) offers 35.5 mA/cm² above the band gap of 1.32 eV, of which a film 500 nm thick on a mirror, with no reflection at its front, absorbs 19.4 by direct transitions. With only the radiative loss of a perfect absorber with that gap, a film's efficiency would be 17.9%. With so indirect a gap a real film also absorbs with a phonon's help, as silicon does, and could be far more efficient.", "Spin–orbit coupling, which is left out, narrows the least direct gap by 0.12 eV, and may move the onsets by as much."]}, "run_times": {"this_property": ["HSE06 single point with band energies (3 atoms, 7×7×7 k-mesh, bands at 6 k-points): 16 s on 16 vCPUs (AMD EPYC).", "r²SCAN single point with independent-particle optics, 2 runs (3 atoms, 9×9×9 k-mesh): 6 s (1 k-point for the optics, 15 empty bands) and 14 s (21 empty bands) on 4 vCPUs (AMD EPYC).", "Together these used 5.6 vCPU-minutes."]}}